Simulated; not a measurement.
{"formula": "Yb3Ga4Ge6", "space_group": "C2/m", "property": "electric field gradients and quadrupole couplings", "method": {"name": "r²SCAN", "program": "dft", "known_error": "In our tests on 74 crystals, 83 quadrupole couplings of various elements lay typically 10% from the measured ones, and within 25% four times in five, though small ones can be far off."}, "notes": ["The gradients are for atoms at rest. Vzz is the tensor's principal value of largest size. A coupling is the size of eQVzz/h, for the isotope's tabulated quadrupole moment Q (Stone, IAEA, INDC(NDS)-0833, 2021). A site's number counts its element's sites in the structure's order.", "Spin–orbit coupling is left out, which can move the gradients at and beside Yb. In our tests it moved some heavy elements' by next to nothing, and Bi's in Bi₂Se₃ by over half.", "The remaining notes are on the crystal's structure and ground state.", "r²SCAN binds trivalent Yb too weakly, by about 0.6 eV for each Yb atom beyond its usual error, and divalent YbCl₂ by 0.4, in our tests against measurement. It also puts Yb's filled 4f levels too high, which narrows the gap of a compound of divalent Yb or closes it."], "caution": "Some of these results are doubtful; see the notes after them.", "values": {"sites": {"Yb1": {"Vzz_1e21_V_per_m2": null}, "Yb2": {"Vzz_1e21_V_per_m2": null}, "Yb3": {"Vzz_1e21_V_per_m2": null}, "Ga1": {"Vzz_1e21_V_per_m2": 2.99, "asymmetry": 0.02, "Vzz_axis": "towards a neighbouring Ge", "isotope": "69Ga", "quadrupole_coupling_size_MHz": 12.3, "highest_NQR_line_MHz": 6.17}, "Ga2": {"Vzz_1e21_V_per_m2": 2.55, "asymmetry": 0.21, "Vzz_axis": "at 81° to its shortest bond (to Ge)", "isotope": "69Ga", "quadrupole_coupling_size_MHz": 10.5, "highest_NQR_line_MHz": 5.31}, "Ga3": {"Vzz_1e21_V_per_m2": 4.84, "asymmetry": 0.84, "Vzz_axis": "at 76° to its shortest bond (to Ge)", "isotope": "69Ga", "quadrupole_coupling_size_MHz": 20.0, "highest_NQR_line_MHz": 11.1}, "Ga4": {"Vzz_1e21_V_per_m2": 2.23, "asymmetry": 0.93, "Vzz_axis": "towards a neighbouring Ge", "isotope": "69Ga", "quadrupole_coupling_size_MHz": 9.2, "highest_NQR_line_MHz": 5.22}, "Ge1": {"Vzz_1e21_V_per_m2": 5.37, "asymmetry": 0.67, "isotope": "73Ge", "quadrupole_coupling_size_MHz": 25.5, "highest_NQR_line_MHz": 4.09}, "Ge2": {"Vzz_1e21_V_per_m2": -1.46, "asymmetry": 0.01, "isotope": "73Ge", "quadrupole_coupling_size_MHz": 6.93, "highest_NQR_line_MHz": 1.15}, "Ge3": {"Vzz_1e21_V_per_m2": -8.64, "asymmetry": 0.4, "isotope": "73Ge", "quadrupole_coupling_size_MHz": 40.9, "highest_NQR_line_MHz": 6.73}, "Ge4": {"Vzz_1e21_V_per_m2": -3.18, "asymmetry": 0.6, "isotope": "73Ge", "quadrupole_coupling_size_MHz": 15.1, "highest_NQR_line_MHz": 2.43}, "Ge5": {"Vzz_1e21_V_per_m2": -13.0, "asymmetry": 0.6, "isotope": "73Ge", "quadrupole_coupling_size_MHz": 61.6, "highest_NQR_line_MHz": 9.97}, "Ge6": {"Vzz_1e21_V_per_m2": -2.49, "asymmetry": 0.42, "isotope": "73Ge", "quadrupole_coupling_size_MHz": 11.8, "highest_NQR_line_MHz": 1.94}}}, "structure": {"cell": {"a": 23.854, "b": 4.226, "c": 10.701, "beta": 91.12}, "sites": [["Yb", "4i", 0.0229, 0, 0.3392], ["Yb", "4i", 0.1431, 0, 0.6042], ["Yb", "4i", 0.3239, 0, 0.9545], ["Ga", "4i", 0.077, 0, 0.0877], ["Ga", "4i", 0.2582, 0, 0.24], ["Ga", "4i", 0.3621, 0, 0.6191], ["Ga", "4i", 0.4332, 0, 0.2289], ["Ge", "4i", 0.1059, 0, 0.8661], ["Ge", "4i", 0.152, 0, 0.2598], ["Ge", "4i", 0.2095, 0, 0.8589], ["Ge", "4i", 0.2745, 0, 0.4713], ["Ge", "4i", 0.4463, 0, 0.4658], ["Ge", "4i", 0.477, 0, 0.894]], "relaxed_in": "r²SCAN", "starting_structure": "a calculated one from the Materials Project"}, "ground_state": {"method": "r²SCAN", "program": "dft", "energy_above_hull_meV_per_atom": 11, "magnetic_order": "none"}, "notes_on_the_results": {"notes": ["In 10²¹ V/m², Vzz comes out as −6.2 (asymmetry 0.36) at Yb1, −4.96 (asymmetry 0.37) at Yb2 and +4.66 (asymmetry 0.35) at Yb3. That isn't given as a value, since the f shell may be partly filled, and this calculation can't be relied on for which of its orbitals are filled.", "By Löwdin's projections, Ga1's p orbital along the axis of Vzz holds 0.65 electrons, and the two across it 0.74 each on average; Ga2's p orbital along the axis of Vzz holds 0.66 electrons, and the two across it 0.66 each on average; Ga3's p orbital along the axis of Vzz holds 0.61 electrons, and the two across it 0.71 each on average. These counts move charge from anions to cations, so they compare only between sites with like neighbours, and to about 0.03 electron. In our tests an imbalance of under 0.2 electron followed the gradient poorly.", "At Ge1, Ge2, Ge3, Ge4, Ge5 and Ge6, a coarser mesh of k-points may change the gradient by up to a quarter, or by 0.04 × 10²¹ V/m² where it is small.", "Where the asymmetry is near 1, Vzz's sign and axis say little.", "The remaining notes are on the crystal's structure and ground state.", "Spin–orbit coupling takes the ground state's density of states at the Fermi level from 0.24 to 0.97 per eV per atom. So large a change may come from a sharp peak, and is then unreliable."]}, "run_times": {"this_property": ["r²SCAN single point with electric field gradients, 2 runs (26 atoms): 54 s (120 k-points) and 62 s (240 k-points) on 16 vCPUs (AMD EPYC).", "r²SCAN single point (26 atoms, 192 k-points): 76 s on 16 vCPUs (AMD EPYC).", "Together these used 51 vCPU-minutes."]}}